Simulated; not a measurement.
{"formula": "La2Mg16Pd", "space_group": "R3m", "property": "plasma frequency and Fermi velocity", "method": {"name": "r²SCAN", "program": "The DFT code and BoltzTraP2 26.3.1", "known_error": "In our tests on 28 metals, its plasma frequencies missed the measured ones by 13% in the median and were mostly too high, most of all in the magnets Fe and FeSn, at 1.7 and 2.6 times the measured."}, "notes": ["BoltzTraP2 interpolated the bands from 2891 irreducible k-points. The sums over the Fermi surface are at 300 K, without spin–orbit coupling. The plasma frequency is Drude's, unscreened. All electrons are taken to have one mean free path λ, which isn't calculated. Correlations that make electrons heavier are left out."], "values": {"plasma_frequency_eV": 2.71, "rms_fermi_velocity_1e5_m_per_s": 3.45, "resistivity_times_mean_free_path_1e-16_ohm_m2": 25.5, "lowest_plasma_frequency_eV": 2.35, "highest_plasma_frequency_eV": 3.31, "resistivity_times_mean_free_path_along_best_axis_1e-16_ohm_m2": 17.5, "resistivity_times_mean_free_path_along_worst_axis_1e-16_ohm_m2": 33.1}, "structure": {"cell": {"a": 10.224, "c": 15.051}, "sites": [["La", "3a", 0, 0, 0], ["La", "3a", 0, 0, 0.3393], ["Mg", "3a", 0, 0, 0.5909], ["Mg", "9b", 0.1663, 0.8337, 0.1579], ["Mg", "9b", 0.1677, 0.8323, 0.8517], ["Mg", "9b", 0.1762, 0.8238, 0.505], ["Mg", "18c", 0.0006, 0.2954, 0.6728], ["Pd", "3a", 0, 0, 0.7765]], "relaxed_in": "r²SCAN", "starting_structure": "a calculated one from the Alexandria database"}, "ground_state": {"method": "r²SCAN", "program": "dft", "energy_above_hull_meV_per_atom": 48, "magnetic_order": "none"}, "notes_on_the_results": {"notes": ["The plasma frequency is 2.35 eV in the ab plane and 3.31 along c, with a root mean square of 2.71. On their own k-mesh, these sums have 0.56 states per eV and atom at the Fermi level.", "The resistivity times λ is 33.1 × 10⁻¹⁶ Ω m² in the ab plane and 17.5 along c, with a harmonic mean of 25.5."]}, "run_times": {"this_property": ["r²SCAN single point with band energies, 12 runs (19 atoms, 108 k-points): from 13 s (bands at 26 k-points) to 4.6 min (bands at 1,446 k-points) on 16 vCPUs, summing to 17 min.", "BoltzTraP2, band interpolation and Boltzmann transport, 6 runs (19 atoms, 8 bands): from 2 s (26 irreducible k-points) to 52 s (2,891 irreducible k-points) on 4 vCPUs (Intel Xeon), summing to 72 s.", "Together these used 4.7 vCPU-hours."]}}